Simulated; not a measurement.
{"formula": "BaSnV2O8", "space_group": "P-3", "property": "refractive index and optical absorption", "method": {"name": "r²SCAN by independent particles, moved to HSE06's gap, without excitons, local fields, phonons or spin–orbit coupling", "program": "dft", "known_error": "In our tests on 54 crystals with direct gaps over 1.2 eV, it missed the refractive index measured below the gap by 3% on average, while Abbe numbers were about a quarter too high, and absorption near the edge was often only half the measured."}, "notes": ["The onsets share the error of HSE06's gap. In our tests on 35 oxides of early transition metals to which it gave over 4 eV, HSE06's gap was always wider than the measured one, mostly an edge of absorption, by 1.0 eV on average.", "The remaining notes are on the crystal's structure and ground state.", "In our tests on thirteen oxides of pentavalent V, the gap in r²SCAN was from 13% narrower than the measured one to 30% wider, and more often wider."], "values": {"refractive_index_at_long_wavelengths": 1.91, "electronic_permittivity": 3.66, "refractive_index_at_589_nm": 1.96, "refractive_index_at_589_nm_by_polarisation": {"across c": 1.93, "along c": 2.0}, "birefringence_at_long_wavelengths": 0.064, "birefringence_at_589_nm": 0.068, "abbe_number": 29, "onset_of_direct_absorption_at_1_per_μm_eV": 5.08, "onset_above_band_gap_eV": 0.12, "onset_of_direct_absorption_at_10_per_μm_eV": 5.3, "direct_absorption_at_589_nm_per_μm": 0, "efficiency_of_an_ideal_solar_cell_0.5_μm_thick_by_direct_absorption_percent": 0.0}, "structure": {"cell": {"a": 5.385, "c": 7.417}, "sites": [["Ba", "1a", 0, 0, 0], ["Sn", "1b", 0, 0, 0.5], ["V", "2d", "1/3", "2/3", 0.261], ["O", "2d", "1/3", "2/3", 0.0391], ["O", "6g", 0.0779, 0.3257, 0.3277]], "relaxed_in": "r²SCAN", "starting_structure": "a calculated one from the Alexandria database"}, "ground_state": {"method": "r²SCAN", "program": "dft", "energy_above_hull_meV_per_atom": 9, "magnetic_order": "none"}, "notes_on_the_results": {"notes": ["Every transition is moved up by 1.18 eV, which makes the least direct gap 5.07 eV, as in HSE06. The band gap in HSE06 is 4.95 eV, and without phonons nothing is absorbed between the two.", "The transition across r²SCAN's least direct gap, at M, is forbidden or nearly so: its Kane energy 2|p|²/m is under 0.01 eV. The first transition at that point whose mean Kane energy is 1 eV or more lies 2.54 eV higher.", "The polarisations' onsets lie close together: their spread, from where one reaches 1 per μm to where all do, is 0.03 eV.", "Up to 12 eV, the mean ε₂, smoothed by 0.1 eV, has peaks of 4.8 at 6.1 eV, 5.3 at 7.5 eV and 5.9 at 9.5 eV.", "The remaining notes are on the crystal's structure and ground state.", "The crystal lies 9 meV per atom above another structure of this formula, one from our own calculations in space group C2/m."]}, "run_times": {"this_property": ["HSE06 single point with band energies (12 atoms, 24 k-points, bands at 1 k-point): 10 s on 16 vCPUs (AMD EPYC).", "r²SCAN single point with independent-particle optics (12 atoms, 81 k-points, 104 bands, k·p interpolation between the k-points): 30 s on 4 vCPUs (AMD EPYC).", "r²SCAN single point with independent-particle optics (12 atoms, 81 k-points, 1 k-point for the optics, 38 empty bands): 11 s on 4 vCPUs (AMD EPYC).", "Together these used 5.4 vCPU-minutes."]}}